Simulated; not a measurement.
{"formula": "CuFeS2", "space_group": "I-42d", "property": "the electronic and static permittivities, Born charges and optical vibrations at Γ", "method": {"name": "the dielectric response, starting from the crystal as relaxed in r²SCANh", "program": "our DFT code", "run_in": "r²SCAN, with PBEsol+U's ε∞", "as_run": ["A magnet's response isn't set up here in r²SCANh, so the crystal was relaxed again in r²SCAN. Its cell is then 1.4% smaller, and its gap on the k-mesh is 0.56 eV."], "in_general": "Perturbation theory gives the electronic permittivity and, except in most magnets, the Born charges. Where it can't take the ground state's functional, another stands in. Harmonic vibrations give the ions' part. Against measurements, r²SCAN's electronic permittivity was typically 5% off (HSE06's 2%), at worst 31% high or 66% low, and the top frequency 3%. Across 120 crystals, r²SCAN's static permittivity was typically 4% off below 20, and 21% above. Our DFT code gives the electrons' response and force constants. A repeat uses VASP. Our own scripts take slopes where runs give only forces or Berry phases, impose symmetry and sum rules, find the modes, and apply Gonze and Lee's formulas."}, "caution": "Some of these results are doubtful; see the notes after them.", "structure": {"cell": {"a": 5.286, "c": 10.448}, "sites": [["Cu", "4a", 0, 0, 0], ["Fe", "4b", 0, 0, 0.5], ["S", "8d", 0.2549, 0.25, 0.125]], "relaxed_in": "r²SCANh", "starting_structure": "a measured one from the Crystallography Open Database"}, "values": {"electronic_permittivity": "17.89 (in PBEsol+U, on the structure from r²SCAN)", "static_permittivity": 20.8, "refractive_index": "4.229 (in PBEsol+U, on the structure from r²SCAN)", "birefringence": "0.032 (in PBEsol+U, on the structure from r²SCAN)", "lowest_optical_vibration_at_Γ_in_cm⁻¹": "83 (in r²SCAN)", "highest_vibration_at_Γ_without_the_longitudinal_shift_in_cm⁻¹": "361 (in r²SCAN)", "highest_vibration_at_Γ_with_the_longitudinal_shift_in_cm⁻¹": 384}, "notes_on_the_results": {"notes": ["A magnet's response isn't set up here in r²SCANh, so the crystal was relaxed again in r²SCAN. Its cell is then 1.4% smaller, and its gap on the k-mesh is 0.56 eV.", "Our DFT code calculated the vibrations at Γ and the Born charges in r²SCAN, from the forces and the Berry phases with atoms moved, for the relaxed crystal, in its magnetic order. Perturbation theory here doesn't take that functional with spin, so the electronic permittivity is PBEsol+U's, on the same structure. HSE06 gave no electronic permittivity. The response to a field didn't converge with the k-points of our usual mesh, and no finer one was run. So PBEsol stood in, with a U of 3.5 eV on Fe. In our tests PBEsol+U's value was 8 to 34% above HSE06's in seven magnets, so it doesn't compare well with another crystal's in HSE06.", "Electronic permittivity ε∞, with the ions held: 17.97 in the plane of a and b and 17.71 along c, with a mean of 17.89. Well below the gap and above the vibrations, the mean gives a refractive index of 4.229, and the birefringence is 0.032, with the lower index for a field along c.", "Born charges in e, as means over directions: Cu +0.65, Fe +3.01, S −1.83 (principal values −3.18, −1.71 and −0.61).", "Static permittivity, with the ions free and the cell held: 20.8 in the plane of a and b and 20.7 along c, with a mean of 20.8. Of the 2.91 that the ions add to the mean, 0.90 comes from the vibration at 323 cm⁻¹ (kinetic energy 62% S and 36% Fe), 0.73 from that at 361 cm⁻¹ (73% S and 27% Fe) and 0.69 from that at 350 cm⁻¹ (69% S and 31% Fe). The lowest vibration that adds 0.1 or more is at 266 cm⁻¹ (75% S and 20% Cu), and adds 0.23. The polar vibrations' mean frequency, weighted by what each adds and taken over inverse squares, is 301 cm⁻¹. That leaves out those under 111 cm⁻¹, which together add only 0.09.", "Optical vibrations at Γ, without the longitudinal shift, in cm⁻¹: 83* (×2), 98*, 99, 111* (×2), 182* (×2), 196, 266*, 269* (×2), 291, 301, 323* (×2), 337, 343, 350* (×2), 361*. Those marked * are infrared-active. The lowest one's kinetic energy is 74% Cu and 19% S, and the highest one's 73% S and 27% Fe. With the field that a long polar wave brings, the highest frequency in any direction is 384 cm⁻¹.", "For comparison, the crystal was relaxed again and calculated wholly in PBEsol, with a U of 3.5 eV on Fe. Its volume there is 1.3% smaller. That gives a mean electronic permittivity of 18.46 and a static one of 21.1, with the lowest vibration at 80 cm⁻¹."], "on_the_method": {"caveats": ["Our DFT code calculated the vibrations at Γ and the Born charges in r²SCAN, from the forces and the Berry phases with atoms moved, for the relaxed crystal, in its magnetic order. Perturbation theory here doesn't take that functional with spin, so the electronic permittivity is PBEsol+U's, on the same structure. HSE06 gave no electronic permittivity. The response to a field didn't converge with the k-points of our usual mesh, and no finer one was run. So PBEsol stood in, with a U of 3.5 eV on Fe. In our tests PBEsol+U's value was 8 to 34% above HSE06's in seven magnets, so it doesn't compare well with another crystal's in HSE06."]}}, "run_times": {"this_calculation": ["Our DFT code, r²SCAN relaxation (8 atoms, 147 k-points, spin-polarised, 4 steps): 49 s on 16 vCPUs (Intel Xeon).", "Our DFT code, r²SCAN single point, 2 runs (8 atoms, spin-polarised): 28 s (245 k-points) and 34 s (256 k-points) on 4 vCPUs (AMD EPYC).", "Our DFT code, r²SCAN single point with band energies (8 atoms, 245 k-points, bands at 127 k-points, spin-polarised): 31 s on 16 vCPUs (Intel Xeon).", "Our DFT code, r²SCAN single point with band energies (8 atoms, 245 k-points, bands at 8 k-points, spin-polarised): 34 s on 4 vCPUs (AMD EPYC).", "Our DFT code, r²SCAN finite-difference Γ-point phonons with their ground state (8 atoms, 245 k-points, spin-polarised): 3.1 min on 16 vCPUs (AMD EPYC).", "Our DFT code, r²SCAN single point with Berry-phase polarisation (8 atoms, 7×7×7 k-mesh, spin-polarised): 67 s on 4 vCPUs (AMD EPYC).", "Our DFT code, r²SCAN single point with Berry-phase polarisation, 7 runs (8 atoms, 7×7×7 k-mesh, spin-polarised): 35 s to 1.9 min each on 16 vCPUs, summing to 8.3 min.", "Our DFT code, HSE06 single point (8 atoms, 75 k-points, spin-polarised): 2.9 min on 16 vCPUs (AMD EPYC).", "Our DFT code, HSE06 DFPT permittivity and Born charges with their ground state (8 atoms, 75 k-points, spin-polarised): 8.7 min on 32 vCPUs (AMD EPYC).", "Our DFT code, PBEsol+U single point, 4 runs (8 atoms, spin-polarised): from 8 s (75 k-points) to 30 s (256 k-points) on 4 vCPUs (AMD EPYC), summing to 77 s.", "Our DFT code, PBEsol+U single point with band energies, 2 runs (8 atoms, 245 k-points, bands at 128 k-points, spin-polarised): 22 to 25 s each on 16 vCPUs (Intel Xeon).", "Our DFT code, PBEsol+U single point with band energies, 4 runs (8 atoms, 245 k-points, spin-polarised): from 22 s (bands at 15 k-points) to 31 s (bands at 28 k-points) on 4 vCPUs (AMD EPYC), summing to 1.8 min.", "Our DFT code, PBEsol+U DFPT permittivity and Born charges with their ground state (8 atoms, 245 k-points, 384-point k-mesh for the field's response in a reduced basis, spin-polarised): 5.7 min on 16 vCPUs (Intel Xeon).", "Our DFT code, PBEsol+U relaxation (8 atoms, 147 k-points, spin-polarised, 5 steps): 55 s on 4 vCPUs (AMD EPYC).", "Our DFT code, PBEsol+U DFPT Γ-point phonons, permittivity and Born charges with their ground state (8 atoms, 245 k-points, 384-point k-mesh for the field's response in a reduced basis, spin-polarised): 17 min on 16 vCPUs (Intel Xeon).", "Together these used 15 vCPU-hours."]}}